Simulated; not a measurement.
{"formula": "InSbS2", "space_group": "R-3m", "property": "phonon spectrum", "method": {"name": "harmonic phonons by finite displacements in r²SCAN+rVV10", "program": "Our DFT code for the forces and phonopy 4.13 for the interpolation, with our own scripts for the force constants and sums", "known_error": "In our tests of r²SCAN, 11 of 136 crystals with a measured structure had an imaginary mode, and in 7 crystals whose lowest mode was at 20i to 73i cm⁻¹, VASP's lay within 9 cm⁻¹ of it."}, "notes": ["The force constants are from frozen waves at 4 distinct wavevectors, on a superlattice that is at least 7 Å across.", "The electrons are smeared by 0.15 eV, which weakens any anomaly that comes from the Fermi surface.", "The zone's boundary is listed only where a wave doubles the cell.", "In a metal an imaginary mode can depend on the functional: in our test on a compound without moments, one of about 70i cm⁻¹ in r²SCAN was a real 75 in PBEsol.", "The k-points can move a metal's low modes far: in our tests a denser mesh raised one by half in one metal, and made a large imaginary one real in another.", "The dispersion's lines are in the reciprocal axes of the conventional cell, and run from Γ up to the wave that doubles the primitive cell. A point with * is interpolated, which is least sure for the lowest branches, and can make a real mode imaginary. On a superlattice under 10 Å across, a low mode with * can be off by half or more, as one was in our test of HfVGe. A mode with * that lies below the lowest calculated one may be the interpolation's own error.", "A negative frequency is an imaginary one.", "Wavevectors q are in the reciprocal axes of the conventional cell.", "The values leave out spin–orbit coupling."], "caution": "Some of these results are doubtful; see the notes after them.", "values": {"has_imaginary_modes": true, "most_imaginary_frequency_cm-1": -69, "most_imaginary_at": "q = (0, 1/2, 1)", "highest_frequency_cm-1": 338, "optical_frequencies_at_gamma_cm-1": [32, 49, 49, 178, 178, 214, 214, 228, 334], "frequencies_at_zone_boundary_cm-1": {"q = (0, 1/2, 1)": [-69, -57, 57, 74, 76, 185, 194, 247, 253, 268, 297, 302], "q = (1/2, 0, 1/2)": [-66, -64, 67, 74, 90, 167, 194, 206, 243, 278, 290, 325], "q = (0, 0, 3/2)": [18, 18, 38, 38, 115, 120, 186, 186, 209, 209, 306, 319]}, "dispersion_cm-1": {"(ζ, 0, 0)": {"ζ = 0": [0, 0, 0, 32, 49, 49, 178, 178, 214, 214, 228, 334], "ζ = 3/8*": [-59, -56, 50, 73, 84, 159, 196, 198, 240, 268, 279, 325], "ζ = 3/4*": [-38, -37, 53, 65, 101, 140, 195, 227, 228, 250, 264, 322], "ζ = 9/8*": [17, 24, 41, 57, 89, 122, 183, 207, 218, 222, 265, 331], "ζ = 3/2": [-69, -57, 57, 74, 76, 185, 194, 247, 253, 268, 297, 302]}, "(ζ, ζ, 0)": {"ζ = 0": [0, 0, 0, 32, 49, 49, 178, 178, 214, 214, 228, 334], "ζ = 1/6*": [-47, -46, 31, 58, 98, 127, 192, 208, 230, 252, 258, 327], "ζ = 1/4*": [-65, -63, 44, 67, 130, 146, 194, 233, 248, 266, 278, 322], "ζ = 1/3*": [-72, -66, 45, 64, 138, 156, 213, 249, 260, 265, 278, 314], "ζ = 3/8*": [-72, -64, 46, 66, 124, 166, 218, 250, 253, 265, 284, 309], "ζ = 1/2": [-69, -57, 57, 74, 76, 185, 194, 247, 253, 268, 297, 302]}, "(0, 0, ζ)": {"ζ = 0": [0, 0, 0, 32, 49, 49, 178, 178, 214, 214, 228, 334], "ζ = 3/8*": [6, 6, 38, 48, 48, 72, 179, 179, 214, 214, 231, 336], "ζ = 3/4*": [11, 11, 44, 44, 72, 112, 182, 182, 212, 212, 249, 338], "ζ = 9/8*": [16, 16, 40, 40, 99, 124, 185, 185, 210, 210, 281, 332], "ζ = 3/2": [18, 18, 38, 38, 115, 120, 186, 186, 209, 209, 306, 319]}}, "density_of_states": {"bin_width_cm-1": 20, "percent_of_modes": [1, 2, 7, 10, 4, 3, 2, 3, 3, 5, 8, 8, 9, 8, 4, 4, 4], "percent_imaginary": 15.4}, "mean_frequency_cm-1": null, "zero_point_energy_meV_per_atom": null, "vibrational_entropy_J_per_K_mol_atoms": null, "isochoric_heat_capacity_J_per_K_mol_atoms": null}, "structure": {"cell": {"a": 3.701, "c": 24.877}, "sites": [["In", "3a", 0, 0, 0], ["Sb", "3b", 0, 0, 0.5], ["S", "6c", 0, 0, 0.3926]], "relaxed_in": "r²SCAN+rVV10", "starting_structure": "a calculated one from the Alexandria database"}, "ground_state": {"method": "r²SCAN+rVV10", "program": "our DFT code", "energy_above_hull_meV_per_atom": 107, "magnetic_order": "none"}, "notes_on_the_results": {"notes": ["The imaginary modes weren't calculated again with more k-points, although too few can make one where the bands are steep.", "There are imaginary modes at 2 of the 4 wavevectors that were calculated. The lowest calculated mode is 69i cm⁻¹ at q = (0, 1/2, 1). It has 97% of its kinetic energy on Sb, and moves the atoms mostly perpendicular to c. Sb moves furthest. So the crystal, as calculated, would distort at 0 K, unless zero-point motion prevents it. Heat can make such a structure stable, which harmonic phonons can't show.", "The sums over the modes don't count as values, since they need every mode to be real. With every imaginary mode, which is 15.4% of all, taken as a real one of the same size, the sums over the zone give a mean frequency of 165 cm⁻¹, a zero-point energy of 30.6 meV per atom, and at 298 K an entropy of 37.5 and a heat capacity of 23.3 J/(K·mol of atoms)."]}, "run_times": {"this_property": ["Our DFT code, r²SCAN+rVV10 single point (4 atoms, 1,936 k-points): 22 s on 4 vCPUs (AMD EPYC).", "Our DFT code, r²SCAN+rVV10 single point, 18 runs: from 21 s (4 atoms, 1,936 k-points) to 48 s (8 atoms, 968 k-points) on 16 vCPUs (AMD EPYC), summing to 9.8 min.", "phonopy, phonon spectrum and thermal properties from given force constants (4 atoms): 2 s on 4 vCPUs (AMD EPYC).", "phonopy, phonon density of states from given force constants (4 atoms): 1 s on 4 vCPUs (AMD EPYC).", "phonopy, phonon dispersion from given force constants (4 atoms): 1 s on 4 vCPUs (AMD EPYC).", "Together these used 2.7 vCPU-hours."]}}